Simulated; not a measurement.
{"formula": "GaAl2Sb3", "space_group": "Cc", "property": "point defect", "of": {"defect": "interstitial Sb"}, "method": {"name": "r²SCAN+rVV10 supercell at one k-point, searched from several starting structures in PBEsol, corrected for its size, and set against HSE06's band edges", "program": "VASP 6.6.1, with our DFT code for the band edges and the permittivity, and pydefect 0.10.1 for the correction", "known_error": "This sort of defect wasn't checked systematically, but donors' levels deeper than 0.1 eV were 0.4 eV from measured ones on average, and anion vacancies' 0.6 eV; formation energies were 0.5 eV off for Schottky and Frenkel pairs, nearly all in halides, and a like calculation of neutral oxygen vacancies was 0.8 eV off."}, "notes": ["Charges from +1 to −3 were calculated, in a supercell of 48 atoms whose images lie 11.5 Å apart. There, at one mean-value k-point, away from Γ, VASP relaxed 17 defect structures with PBEsol, and then, with r²SCAN+rVV10, the best at each charge that the defect held. A relaxation stops, often at its first step in the second functional, once it is predicted to gain under 4 meV more in the first or 8 meV in the second, and that gain is counted. One that runs out of steps may have up to 50 meV left. The size correction (after Kumagai and Oba) uses a static permittivity of 12.7 to 12.8 by axis.", "The remaining notes are on the crystal's structure and ground state.", "The gap in r²SCAN+rVV10 is typically 20 to 30% too narrow, by our tests.", "With spin–orbit coupling a gap in r²SCAN+rVV10 is usually too narrow, so it needn't be nearer the real one than the gap without."], "caution": "Some of these results are doubtful; see the notes after them.", "structure": {"cell": {"a": 7.518, "b": 13.024, "c": 7.519, "beta": 109.38}, "sites": [["Ga", "4a", 0, 0.0828, 0], ["Al", "4a", -0.0003, 0.2496, 0.5], ["Al", "4a", 0.0005, 0.4165, 1.0003], ["Sb", "4a", 0.1244, 0.0826, 0.3736], ["Sb", "4a", 0.1244, 0.2489, 0.8752], ["Sb", "4a", 0.1266, 0.4166, 0.3756]], "relaxed_in": "r²SCAN+rVV10", "starting_structure": "a calculated one from the Alexandria database"}, "values": {"host_band_gap_eV": 1.58, "stable_charges": null, "transition_levels": [{"charges": "+1/0", "above_valence_band_eV": 0.28, "below_conduction_band_eV": 1.3}, {"charges": "0/-1", "above_valence_band_eV": 0.61, "below_conduction_band_eV": 0.97}], "formation_energy_with_fermi_level_at_valence_band_top_eV": {"+1": 3.29, "0": 3.58, "-1": 4.19, "-2": 6.33}, "formation_energy_with_fermi_level_in_mid_gap_eV": 3.4, "growth_for_these_energies": {"favours_the_defect": "most", "chemical_potentials_from_elements_at_0_K_eV": {"Sb": 0.0}, "in_equilibrium_with": ["elemental Sb"]}, "opposite_growth": {"chemical_potentials_from_elements_at_0_K_eV": {"Sb": -0.41}, "in_equilibrium_with": ["elemental Ga", "solid AlSb from the Materials Project"], "adds_to_formation_energy_eV": 0.41}, "unpaired_electrons": {"+1": 0, "0": 1, "-1": 0}, "capture_of_a_carrier": {"charge_before": 0, "captures": "electron", "zero_phonon_line_eV": 0.97, "relaxation_energy_eV": 0.28, "mean_phonon_energy_meV": null, "huang_rhys_factor": null, "classical_barrier_to_nonradiative_capture_eV": null, "emission_peak_if_radiative_eV": 0.69, "emission_width_at_300_K_eV": 0.29}}, "ground_state": {"method": "r²SCAN+rVV10", "program": "our DFT code", "energy_above_hull_meV_per_atom": 3, "magnetic_order": "none"}, "notes_on_the_results": {"notes": ["Aligned by the mean electrostatic potential, HSE06's valence-band top lies 0.18 eV below r²SCAN+rVV10's, and its conduction-band bottom 0.15 eV above r²SCAN+rVV10's, whose gap is 1.25 eV with the supercell's settings. These values leave out spin–orbit coupling, which narrows the ground state's gap by 0.21 eV. Unless it is said below, a deep level stays put while those edges move, so its depth changes by that edge's shift.", "At a charge of −1, it has 3 Al at 2.56 to 2.71 Å and 1 Sb at 2.82 Å, and one Sb atom has moved 1.5 Å away from it. At a charge of 0, with one unpaired electron and 55% of the atoms' spin on two Sb, it has 1 Ga at 2.57 Å, 1 Sb at 2.78 Å and 2 Al at 2.88 Å, and one Sb atom has moved 1.5 Å away from it. At a charge of +1, it has 1 Ga at 2.63 Å, 1 Sb at 2.75 Å and 2 Al at 2.85 to 2.96 Å, and one Sb atom has moved 1.5 Å away from it.", "These energies put the crystal 3 meV per atom above its competing phases of other formulas, which is within the functional's error, so it is taken as level with them, which narrows the chemical potentials' range or fixes them.", "At a charge of 0 the defect can capture an electron from the conduction-band bottom, which frees 0.97 eV. The atoms then rearrange, by 45.7 amu^½ Å in mass-weighted distance, and give 0.28 eV to phonons, so the emission peaks at 0.69 eV. Of that relaxation, 0.03 eV is the correction for the cell's size, mostly for the ions' polarisation beyond it. The motion and its forces are only those within the cell. An atom moves by 1.5 Å or more, so that distance is too long if a like site lies nearer. By the forces that set off that motion, the phonons' mean energy is 15 meV, and so the Huang–Rhys factor is 18. That makes the band 0.16 eV wide at half its height in the cold, and 0.29 eV at 300 K. The two states' parabolas cross 0.42 eV up, which is the classical barrier to capture without light. Any error in HSE06's gap passes into these energies. One pair of parabolas doesn't describe so long a move, so the phonons' energy, the Huang–Rhys factor and the barrier can't be trusted. In our tests in GaN, this method's emission peaks were 0.15 to 0.9 eV too low.", "A separate search, for the crystal's doping limits, found this defect lower, with a formation energy at the valence-band top of 2.86 eV at a charge of +3 and 3.06 eV at +2. So which charges are stable isn't settled, nor is any level or energy that this undercuts.", "These numbers aren't settled, and are only for information. The charges that came out stable are +1, 0 and −1.", "With the Fermi level at the valence-band top, the formation energy is 8.61 eV at a charge of −3. By these runs that charge is never stable, and in a larger cell the defect may not keep it.", "At a charge of −2, where it isn't stable, the last carriers may be the band's own, which only so small a cell holds near the defect. Each charge's spin was chosen in PBEsol, at a k-point that splits degenerate levels, so a higher one may be the true one. Only its likeliest places were calculated, so a lower one may have been missed. Only the nearest neighbours are listed, so longer bonds may be left out."]}, "run_times": {"this_property": ["Our DFT code, r²SCAN single point, 2 runs (12 atoms): 10 s (3×3×3 k-mesh) and 43 s (5×5×5 k-mesh) on 4 vCPUs.", "Our DFT code, r²SCAN single point with band energies (12 atoms, 3×3×3 k-mesh, bands at 76 k-points): 12 s on 16 vCPUs (Intel Xeon).", "Our DFT code, r²SCAN single point with band energies, 4 runs (12 atoms): from 11 s (3×3×3 k-mesh, bands at 9 k-points) to 20 s (4×4×4 k-mesh, bands at 4 k-points) on 4 vCPUs (AMD EPYC), summing to 67 s.", "Our DFT code, HSE06 single point with band energies (12 atoms, 36 k-points, bands at 2 k-points): 2.2 min on 16 vCPUs (AMD EPYC).", "Our DFT code, r²SCAN DFPT Γ-point phonons, permittivity and Born charges with their ground state (12 atoms, 4×4×4 k-mesh, 6×6×6 k-mesh for the density and further k-points of its own for the field's response): 4.3 min on 16 vCPUs (AMD EPYC).", "pydefect, finite-size charge corrections, 21 runs: 2 to 3 s each on 4 vCPUs, summing to 46 s.", "Its runs, timed or not, include those on the perfect crystal, and any on an element, but not those behind its hull of competing phases."]}}